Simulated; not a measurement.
{"formula": "Pr2Mn2O3Se2", "space_group": "I4/mmm", "property": "refractive index and optical absorption", "method": {"name": "r²SCAN by independent particles, moved to HSE06's gap, without excitons, local fields, phonons or spin–orbit coupling", "program": "our DFT code", "known_error": "We have no test on magnets or with 4f electrons held in the core, and in our tests on 54 other crystals with direct gaps over 1.2 eV, it missed the refractive index measured below the gap by 3% on average."}, "notes": ["In a magnet one shift for all transitions is crude, and those within an ion's own shell, which colour many such crystals, are missing. The 4f electrons of Pr are held in the core, so every transition from or to them is missing, and the real crystal can absorb light below these onsets.", "The onsets share the error of HSE06's gap. In our tests on 44 magnetic insulators of 3d metals, HSE06 missed the measured gap, mostly an edge of absorption, by 0.7 eV on average, and was usually too wide.", "Coordinates of k are in the reciprocal axes of the conventional cell.", "The remaining notes are on the crystal's structure and ground state.", "Pr is calculated as trivalent, with its 4f electrons held in the core, so their moment and levels are left out. Its PAW file is pslibrary's, regenerated with an added f projector that was set by agreement with VASP.", "Pr's filled 4f level can really lie above the anions' bands, and narrow the gap greatly.", "r²SCAN can choose the wrong magnetic order, or give one to a crystal that really has none."], "caution": "Some of these results are doubtful; see the notes after them.", "structure": {"cell": {"a": 4.085, "c": 19.135}, "sites": [["Pr", "4e", 0, 0, 0.1874], ["Mn", "4c", 0, 0.5, 0], ["O", "2a", 0, 0, 0], ["O", "4d", 0, 0.5, 0.25], ["Se", "4e", 0, 0, 0.4001]], "relaxed_in": "r²SCAN", "starting_structure": "a calculated one from the Materials Project"}, "values": {"refractive_index_at_long_wavelengths": 2.37, "electronic_permittivity": 5.62, "refractive_index_at_589_nm": 2.48, "refractive_index_at_589_nm_by_polarisation": {"across c": 2.53, "along c": 2.4}, "birefringence_at_long_wavelengths": 0.096, "birefringence_at_589_nm": 0.131, "abbe_number": null, "onset_of_direct_absorption_at_1_per_μm_eV": 3.12, "onset_above_band_gap_eV": 0.63, "onset_of_direct_absorption_at_10_per_μm_eV": 3.13, "direct_absorption_at_589_nm_per_μm": 0, "efficiency_of_an_ideal_solar_cell_0.5_μm_thick_by_direct_absorption_percent": 2.5}, "ground_state": {"method": "r²SCAN", "program": "our DFT code", "energy_above_hull_meV_per_atom": 0, "magnetic_order_without_4f_moments": "antiferromagnetic"}, "notes_on_the_results": {"notes": ["Every transition is moved up by 1.42 eV, which makes the least direct gap 3.12 eV, as in HSE06. The band gap in HSE06 is 2.49 eV, and without phonons nothing is absorbed between the two.", "The transition across r²SCAN's least direct gap, at the zone-boundary point k = (0.5, 0, 0.5), is weak: its Kane energy 2|p|²/m is 0.32 eV, as a mean over polarisations (0.48 across c and 0.00 along c). The first transition at that point whose mean Kane energy is 1 eV or more lies 1.58 eV higher. But absorption is strong just above that gap, so the transition across the least direct gap doesn't describe the edge.", "Some polarisation reaches 1 per μm at 3.12 eV, and at 3.85 eV all of them do, a spread of 0.74 eV. By axis, it is first reached at 3.12 eV across c and 3.85 eV along c.", "Up to 10 eV, the mean ε₂, smoothed, has peaks of 1.5 at 3.2 eV, 7.5 at 6.3 eV and 7.4 at 7.0 eV.", "The mean index rises by 0.1032 from 656 to 486 nm, for an Abbe number of 14.4, which doesn't count, since with phonons the crystal would absorb some of that light across its indirect gap.", "Sunlight (AM1.5G) offers 6.4 mA/cm² above the band gap of 2.49 eV, of which a film 500 nm thick on a mirror, with no reflection at its front, absorbs 1.3 by direct transitions. With only the radiative loss of a perfect absorber with that gap, a film's efficiency would be 2.5%. With so indirect a gap a real film also absorbs with a phonon's help, as silicon does, and could be far more efficient.", "The remaining notes are on the crystal's structure and ground state.", "Without a U, the gap in r²SCAN of a compound with moments on an open d shell can be several times too narrow."]}, "run_times": {"this_property": ["Our DFT code, HSE06 single point with band energies (9 atoms, 75 k-points, bands at 7 k-points, spin-polarised): 4.2 min on 16 vCPUs (AMD EPYC).", "Our DFT code, r²SCAN single point with independent-particle optics, 2 runs (9 atoms, 243 k-points, spin-polarised): 52 s (1 k-point for the optics, 35 empty bands) and 6.0 min (53 empty bands) on 4 vCPUs (AMD EPYC).", "Together these used 94 vCPU-minutes."]}}